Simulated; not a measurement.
{"title": "First ligand exchange, on α-cristobalite SiO₂(101) with 4.9 single silanols per nm²: Ni(dmamp)₂ binds at O–H and loses dmamp as Hdmamp", "sort": "first ligand exchange", "process": "Steps of this sort occur in a precursor's half-cycle of atomic layer deposition. These molecules and this surface are one of many combinations that were calculated for comparison, and need not be a working process.", "equation": "O–H* + Ni(dmamp)₂ → O–Ni(dmamp)* + Hdmamp", "notation": "A star marks what is bound to the surface. dmamp is 1-dimethylamino-2-methyl-2-propoxo.", "surface": "α-cristobalite SiO₂(101) with 4.9 single silanols per nm²", "molecules": ["Ni(dmamp)₂, bis(1-dimethylamino-2-methyl-2-propoxo)nickel", "Hdmamp, 1-dimethylamino-2-methyl-2-propanol"], "series": [{"series": "on α-cristobalite SiO₂(101) with 4.9 single silanols per nm²: M(dmamp)₂ binds at O–H and loses dmamp as Hdmamp", "what_changes": "the central atom M", "here": "Ni"}, {"series": "on α-cristobalite SiO₂(101) with 4.9 single silanols per nm²: NiL₂ binds at O–H and loses L as HL", "what_changes": "the ligand L", "here": "dmamp"}], "method": {"slab": "The slab was cut from the bulk crystal, with two sheets of tetrahedra. Its lowest layers are held at the bulk's places, and their cut bonds are capped with H. Its top was annealed with the learned potential PET-MAD-S 1.6, and r²SCAN+rVV10 then chose among several forms. The cell has r²SCAN+rVV10's own lattice constants. For this record DFT relaxed all but the 40 held atoms of the slab's 112 (Si₃₂H₁₆O₆₄), in a periodic cell of 12.86 by 12.86 Å at 99° (1.63 nm²) that is 27.5 Å high.", "dft": "Plane-wave PAW DFT in our DFT code, with a cutoff of 540 eV (around which the plane waves fade out), the Γ point alone, Gaussian smearing of 0.01 eV and a dipole correction. Each gas is one molecule in a box, at the same cutoff. Structures were converged on r²SCAN+rVV10's own forces, to 0.03 eV/Å unless a doubt says otherwise, by our optimiser, in which a learned potential only chooses the next point. Each energy is then a single point with a search for lower electronic states, magnetic ones included. The values in HSE06-D3(BJ), rev-vdW-DF2, RPBE and ωB97M-V are such single points on r²SCAN+rVV10's structures, and not those methods' own minima or saddles. RPBE has no dispersion term, so can put a state that dispersion binds, as it does a large adsorbed molecule, far too high.", "search": "Paths were searched with the potential PET-MAD (PET-MAD-S 1.6, learned from r²SCAN without spin), with D3(BJ) added. From 16 choices of reacting atoms it relaxed 201 poses with the bonds half made, tried to climb from 28 of them to saddles, and drove the bonds from 20 other starts, and found 21 paths, repeats included. The choices were of these sorts: at an OH bonded to one Si, with that group's own hydrogen; at an OH bonded to one Si, with the proton of a neighbour, an OH bonded to one Si; at an OH bonded to one Si, with that group's own hydrogen, from a start that also touches an OH bonded to one Si. A second learned potential made 139 further searches for saddles and relaxed 200 poses of the adsorbed gas. The path that is given began as the second potential's proposal. 5 of the lowest paths were then tried in DFT. The record gives one that runs downhill from the gas if there is one, and otherwise the lowest, preferring those without side reactions. Each saddle has a negative curvature in DFT, and was followed down on both sides. A lower path, or another reaction altogether, may exist. Any barrier between the gas and the path's start wasn't searched for in DFT.", "zero_point_terms": "They are harmonic, from the vibrations of 15 atoms at and around the reacting bonds, with all the others held. Each is for r²SCAN+rVV10's own states, and needn't suit a method whose value is between others. None is given for a value whose free molecule isn't wholly among those atoms.", "warnings": "The optimiser's points go through the program's interface for dynamics, which can warn of a trajectory's energy whenever the search jumps to an unrelated structure. A real change of electronic state at a given structure shows against its single point, and is then listed as a doubt."}, "known_errors": ["This sort of step missed our check against measurements. Against 4 measured apparent activation energies, of silanes with silica's OH and of water with Al–CH₃, with zero-point terms added, r²SCAN+rVV10 was off by 0.27 eV on average (31% of their mean size), and too low in 2. On the same structures the error was 0.26 eV (30%) in HSE06-D3(BJ), 0.28 eV (33%) in rev-vdW-DF2, 0.48 eV (56%) in RPBE. Of 5 differences over 0.3 eV between those cases, r²SCAN+rVV10 had the right sign in 3, and was off by 0.45 eV (55%) on average. One reference was measured in supercritical CO₂, and one is our slope through two measured rates. No barrier of a metal precursor, or on a nitride, was checked. As a rough test of energies, one molecule's ligand exchanges in r²SCAN+rVV10 released this share of a whole cycle's measured heat, which includes the film's condensation: 72% for Al₂O₃.", "In 97 random steps of this kind, searched with one potential, a second search with twice the tries found a path more than 0.1 eV lower, or one with no barrier, in 16, where barriers averaged 0.9 eV. Three slower ones hadn't ended, and neither search can find a mechanism that wasn't among its routes.", "On our structures, mostly of non-metals, VASP's single points repeated 133 of r²SCAN+rVV10's barriers to 0.008 eV on average (1% of their mean size), and 159 reaction energies to 0.012 eV (1%). A finer k-mesh moved such values by under 0.01 eV on average (under 1%), and by 0.17 eV at most.", "Energies are electronic ones, extrapolated to no smearing, with no zero-point, thermal or entropy terms and no spin–orbit coupling. They hold for this slab and coverage, and the slab's size wasn't varied for this case."], "doubts": ["Some of these results are doubtful; see the notes after them."], "reacting_bonds": {"site_and_mechanism": "at an OH bonded to one Si, with that group's own hydrogen, from a start that also touches an OH bonded to one Si (as the search began, since a pair that it drew together doesn't meet on the path)", "bonds_to_form": ["H102–O136", "Ni113–O98"], "bonds_to_break": ["O98–H102"], "pairs_that_the_search_drew_together": ["Ni113–O106"], "bonds_free_to_break_or_stay": ["Ni113–O136", "Ni113–N141"]}, "outcome": "One saddle was found on the path. The path's largest rise is from the adsorbed complex to the products apart.", "values": [{"quantity": "barrier"}, {"quantity": "saddle's energy from the gas", "definition": "The energy of the saddle less that of the reactants apart. It's negative where the saddle lies below the gas's level.", "eV": {"r²SCAN+rVV10": -1.34, "HSE06-D3(BJ)": -1.63, "rev-vdW-DF2": -0.5, "RPBE": 0.91, "ωB97M-V": -1.5}, "agreement": "The slab's 4 methods with dispersion agree on the sign, and span 1.13 eV, or 84% of r²SCAN+rVV10's value. RPBE, without dispersion, has the opposite sign to r²SCAN+rVV10."}, {"quantity": "reverse barrier"}, {"quantity": "largest rise", "definition": "Each method's own largest rise from one state to a later one, between the reactants and the products, among the states that it calculated. In r²SCAN+rVV10 it's from the adsorbed complex to the products apart.", "eV": {"r²SCAN+rVV10": 1.55, "HSE06-D3(BJ)": 1.18, "rev-vdW-DF2": 2.03, "RPBE": 1.08, "ωB97M-V": 1.36}, "agreement": "The slab's 4 methods with dispersion span 0.85 eV, or 55% of r²SCAN+rVV10's value."}, {"quantity": "adsorption energy", "definition": "The energy of the adsorbed complex less that of the reactants apart. It's negative where the gas binds, before it reacts. Only places near the reacting sites were searched.", "eV": {"r²SCAN+rVV10": -1.83, "HSE06-D3(BJ)": -1.88, "rev-vdW-DF2": -1.65, "RPBE": -0.17, "ωB97M-V": -1.86}, "agreement": "The slab's 4 methods with dispersion agree on the sign, and span 0.23 eV, or 13% of r²SCAN+rVV10's value. RPBE, without dispersion, has the same sign as r²SCAN+rVV10."}, {"quantity": "reaction energy", "definition": "The energy of the products apart less that of the reactants apart. It's negative where the step releases energy. The surface after was relaxed from this path's end, and may not be in its lowest form.", "eV": {"r²SCAN+rVV10": -0.28, "HSE06-D3(BJ)": -0.7, "rev-vdW-DF2": 0.38, "RPBE": 0.35, "ωB97M-V": -0.5}, "agreement": "The slab's 4 methods with dispersion disagree on the sign, and span 1.08 eV, or 386% of r²SCAN+rVV10's value. RPBE, without dispersion, has the opposite sign to r²SCAN+rVV10."}, {"quantity": "reaction energy before anything leaves", "definition": "The energy of the path's end less that of the reactants apart.", "eV": {"r²SCAN+rVV10": -1.46, "HSE06-D3(BJ)": -1.77, "rev-vdW-DF2": -0.58, "RPBE": 0.81, "ωB97M-V": -1.73}, "agreement": "The slab's 4 methods with dispersion agree on the sign, and span 1.19 eV, or 82% of r²SCAN+rVV10's value. RPBE, without dispersion, has the opposite sign to r²SCAN+rVV10."}, {"quantity": "desorption energy of what leaves", "definition": "The energy of the products apart less that of the path's end. It includes the surface's relaxation afterwards, and no barrier to it was searched for.", "eV": {"r²SCAN+rVV10": 1.18, "HSE06-D3(BJ)": 1.07, "rev-vdW-DF2": 0.95, "RPBE": -0.46, "ωB97M-V": 1.23}, "agreement": "The slab's 4 methods with dispersion agree on the sign, and span 0.28 eV, or 24% of r²SCAN+rVV10's value. RPBE, without dispersion, has the opposite sign to r²SCAN+rVV10."}], "notes": ["A separate search over sites and conformers found no product of this equation alone that lies more than 0.05 eV below this path's.", "HSE06-D3(BJ)'s values are less sure, since the program warned of the saddle, the path's end and the surface after the step (dispersion reference change)."], "states": {"about": "All of these are r²SCAN+rVV10's, unless a key names another method. An atom's number is its place in the cell, and a bonded neighbour is any atom within about 1.3 times the sum of the covalent radii, which at a saddle can be a mere contact. Energies count from the surface before the step, with any arriving gas far away. An imaginary wavenumber is from DFT's curvature along a direction that the optimiser's model gave, so its size is a lower limit. Stiff vibrations are the harmonic ones above 1300 cm⁻¹, of the atoms around the reacting bonds alone. Atoms' moments are Hirshfeld's. A slab's gap and edges are those of the whole thin slab at its k-points, surface states and underside included, so they aren't the material's own. Where a molecule has no bound empty level, its LUMO is a state of its box. The dipole is the whole cell's, and is positive where its positive end is on top.", "in_order": [{"state": "the surface before the step", "is": "a minimum", "lengths_Å": {"O98–H102": 0.97}, "stiff_vibrations_per_cm": [3731, 3803], "bonded_neighbours_Å": {"O98": "H102 0.97, Si74 1.63", "H102": "O98 0.97", "O106": "H110 0.96, Si82 1.63"}, "bader_charges_e": {"O98": -1.46, "H102": 0.62, "O106": -1.45}, "gap_eV": {"r²SCAN+rVV10": 6.72, "HSE06-D3(BJ)": 7.77}, "band_edges_from_the_vacuum_eV": {"r²SCAN+rVV10": {"highest_filled": -8.31, "lowest_empty": -1.59}, "HSE06-D3(BJ)": {"highest_filled": -9.17, "lowest_empty": -1.4}}, "dipole_e_Å": -0.08}, {"state": "the arriving gas", "is": "a molecule of NiC₁₂H₂₈N₂O₂", "lengths_Å": {"Ni113–O136": 1.83, "Ni113–N141": 1.92}, "bonded_neighbours_Å": {"Ni113": "O114 1.83, O136 1.83, N141 1.92, N119 1.92", "O136": "C137 1.40, Ni113 1.83", "N141": "C142 1.48, C143 1.48, C140 1.50, Ni113 1.92"}, "bader_charges_e": {"Ni113": 0.94, "O136": -1.12, "N141": -0.99}, "homo_lumo_gap_eV": {"r²SCAN+rVV10": 2.1, "HSE06-D3(BJ)": 4.29}}, {"state": "the adsorbed complex", "is": "a minimum off the path, the lowest that was found with the gas whole, which may lie at another site", "energy_eV": -1.83, "lengths_Å": {"Ni113–O136": 1.84, "Ni113–N141": 1.93, "O136–H110": 1.52, "O114–H109": 1.61}, "stiff_vibrations_per_cm": [2555, 3758], "bonded_neighbours_Å": {"H109": "O105 1.01", "H110": "O106 1.02", "Ni113": "O136 1.84, O114 1.85, N141 1.93, N119 1.94", "O114": "C115 1.42, Ni113 1.85", "O136": "C137 1.42, Ni113 1.84", "N141": "C142 1.48, C143 1.48, C140 1.50, Ni113 1.93"}, "bader_charges_e": {"H109": 0.66, "H110": 0.66, "Ni113": 0.96, "O114": -1.14, "O136": -1.12, "N141": -1.0, "sum over the atoms from the gas": 0.15}, "gap_eV": {"r²SCAN+rVV10": 2.2, "HSE06-D3(BJ)": 4.82}, "dipole_e_Å": 0.94}, {"state": "the path's start", "is": "a minimum", "energy_eV": -1.37, "lengths_Å": {"H102–O136": 1.5, "Ni113–O98": 2.49, "O98–H102": 1.03, "Ni113–O106": 3.14, "Ni113–O136": 1.98, "Ni113–N141": 2.08}}, {"state": "the saddle", "is": "a saddle", "energy_eV": -1.34, "lengths_Å": {"H102–O136": 1.24, "Ni113–O98": 2.23, "O98–H102": 1.17, "Ni113–O106": 3.24, "Ni113–O136": 2.05, "Ni113–N141": 2.09}, "angles_deg": {"O98–H102–O136": 154, "Ni113–O136–H102": 73, "H102–O98–Ni113": 66, "O136–Ni113–O98": 66, "N141–Ni113–O98": 92}, "imaginary_wavenumber_per_cm": 280, "stiff_vibrations_per_cm": [1354, 1597, 3047], "bonded_neighbours_Å": {"O98": "H102 1.17, Si74 1.61", "H102": "O98 1.17, O136 1.24", "O106": "H110 1.00, Si82 1.61", "Ni113": "O114 1.95, O136 2.05, N141 2.09, N119 2.12", "O136": "H102 1.24, C137 1.43, Ni113 2.05", "N141": "C143 1.47, C142 1.48, C140 1.49, Ni113 2.09"}, "bader_charges_e": {"O98": -1.53, "H102": 0.62, "O106": -1.51, "Ni113": 1.22, "O136": -1.18, "N141": -1.04}, "moments_muB": {"cell": 2.0, "Ni113": 1.64}, "gap_eV": {"r²SCAN+rVV10": 2.32, "HSE06-D3(BJ)": 4.52}, "dipole_e_Å": 1.38}, {"state": "the path's end", "is": "a minimum", "energy_eV": -1.46, "lengths_Å": {"H102–O136": 1.0, "Ni113–O98": 1.98, "O98–H102": 1.69, "Ni113–O106": 3.43, "Ni113–O136": 2.24, "Ni113–N141": 2.11}, "stiff_vibrations_per_cm": [1447, 3018, 3154], "bonded_neighbours_Å": {"O98": "Si74 1.59, Ni113 1.98", "H102": "O136 1.00", "O106": "H110 1.00, Si82 1.60", "Ni113": "O114 1.98, O98 1.98, N141 2.11, N119 2.11", "O136": "H102 1.00, C137 1.45", "N141": "C143 1.48, C142 1.48, C140 1.49, Ni113 2.11"}, "bader_charges_e": {"O98": -1.55, "H102": 0.61, "O106": -1.51, "Ni113": 1.24, "O136": -1.16, "N141": -1.04}, "moments_muB": {"cell": 2.0, "Ni113": 1.65}, "gap_eV": {"r²SCAN+rVV10": 2.62, "HSE06-D3(BJ)": 4.78}, "dipole_e_Å": 1.38}, {"state": "the surface after the step", "is": "a minimum", "lengths_Å": {"Ni113–O98": 1.85, "Ni113–O106": 2.09}, "stiff_vibrations_per_cm": [3412], "bonded_neighbours_Å": {"O98": "Si74 1.60, Ni113 1.85", "O106": "H110 0.98, Si82 1.66, Ni113 2.09", "Ni113": "O98 1.85, O114 1.92, O106 2.09, N119 2.05"}, "bader_charges_e": {"O98": -1.52, "O106": -1.45, "Ni113": 1.23}, "moments_muB": {"cell": 2.0, "Ni113": 1.66}, "gap_eV": {"r²SCAN+rVV10": 2.24, "HSE06-D3(BJ)": 4.59}, "band_edges_from_the_vacuum_eV": {"r²SCAN+rVV10": {"highest_filled": -5.46, "lowest_empty": -3.22}, "HSE06-D3(BJ)": {"highest_filled": -6.66, "lowest_empty": -2.07}}, "dipole_e_Å": 0.86}, {"state": "the leaving gas", "is": "a molecule of C₆H₁₅NO", "lengths_Å": {"H102–O136": 0.97}, "stiff_vibrations_per_cm": [1368, 3672], "bonded_neighbours_Å": {"H102": "O136 0.97", "O136": "H102 0.97, C137 1.43", "N141": "C142 1.45, C143 1.45, C140 1.47"}, "bader_charges_e": {"H102": 0.56, "O136": -1.13, "N141": -1.05}, "homo_lumo_gap_eV": {"r²SCAN+rVV10": 5.18, "HSE06-D3(BJ)": 5.59}}]}, "structures": {"about": "Positions in Å of the reacting groups and the atoms that hold them, with the vacuum along +z. The slab is periodic in its plane, so two bonded atoms may be printed a cell apart. The minima and saddles are r²SCAN+rVV10's."}, "notes_on_the_results": {"doubts": ["The path's start lies 0.46 eV above the adsorbed complex. No path up to it was converged, so a higher saddle may lie there. Or a much easier way may start from that complex.", "Another proposed path, which might be lower, came to nothing in DFT. The path has a hump, at which no saddle was found.", "The total spin changes between the reactants apart and the path's start. The crossing between the spin states wasn't calculated, and may lie higher or slow the step."]}, "run_times": ["search for the step's paths with the learned potential PET-MAD and D3(BJ) (157 atoms): 5,260 s on 16 vCPUs (Intel Xeon).", "first guesses at the step's saddles with the learned potential PET-MAD and D3(BJ) (157 atoms): 601 s on 16 vCPUs (Intel Xeon).", "searches for saddles and their ends with a learned potential, and not DFT, 3 runs (157 atoms): 19 to 274 s each on one shared H100.", "turning groups about their bonds, with no energies: 3 s on 4 vCPUs (AMD EPYC).", "relaxations with a learned potential, and not DFT, 2 runs (134 to 157 atoms): 33 to 43 s each on one shared H100.", "checks of the proposed structures with the learned potential PET-MAD and D3(BJ), 2 runs (157 atoms): 223 to 420 s each on 8 vCPUs (AMD EPYC, Intel Xeon).", "r²SCAN+rVV10 relaxation in our DFT code, with the learned potential PET-MAD choosing the steps, 16 runs (112 to 157 atoms): 40 to 2,098 s each on 16 vCPUs (AMD EPYC, Intel Xeon).", "r²SCAN+rVV10 single point in our DFT code, with a search for lower electronic states, 19 runs (112 to 157 atoms): 43 to 1,046 s each on 16 vCPUs (AMD EPYC, AMD EPYC 9755, Intel Xeon, Intel Xeon 6975P-C).", "r²SCAN+rVV10 relaxation of a molecule in our DFT code, with the learned potential PET-MAD choosing the steps (45 atoms): 67 s on 16 vCPUs (Intel Xeon).", "r²SCAN+rVV10 single point of a molecule in our DFT code, with a search for lower electronic states (45 atoms): 274 s on 16 vCPUs (Intel Xeon).", "r²SCAN+rVV10 search for saddles and their ends in our DFT code, with the learned potential PET-MAD choosing the steps, 2 runs (157 atoms): 1,452 to 12,655 s each on 16 vCPUs (AMD EPYC).", "search for the lowest product with the learned potential PET-MAD and D3(BJ) (157 atoms): 814 s on 16 vCPUs (Intel Xeon).", "r²SCAN+rVV10 relaxation of a molecule in our DFT code, with the learned potential PET-MAD choosing the steps, 2 runs (23 atoms): 58 to 59 s each on 8 vCPUs (AMD EPYC).", "r²SCAN+rVV10 single point of a molecule in our DFT code, with a search for lower electronic states, 2 runs (23 atoms): 57 to 65 s each on 8 vCPUs (AMD EPYC).", "rev-vdW-DF2 single point of a molecule in our DFT code, with a search for lower electronic states (45 atoms): 118 s on 16 vCPUs (Intel Xeon).", "RPBE single point of a molecule in our DFT code, with a search for lower electronic states (45 atoms): 53 s on 16 vCPUs (Intel Xeon).", "HSE06-D3(BJ) single point of a molecule in our DFT code, with a search for lower electronic states, 2 runs (23 to 45 atoms): 11 to 22 s each on one H100.", "ωB97M-V single point of a molecule in our DFT code, with a search for lower electronic states, 2 runs (23 to 45 atoms): 15 to 36 s each on one H100.", "rev-vdW-DF2 single point of a molecule in our DFT code, with a search for lower electronic states (23 atoms): 117 s on 8 vCPUs (Intel Xeon).", "RPBE single point of a molecule in our DFT code, with a search for lower electronic states (23 atoms): 73 s on 8 vCPUs (Intel Xeon).", "rev-vdW-DF2 single point in our DFT code, with a search for lower electronic states (112 atoms): 34 s on 16 vCPUs (AMD EPYC).", "RPBE single point in our DFT code, with a search for lower electronic states (112 atoms): 29 s on 16 vCPUs (AMD EPYC).", "HSE06-D3(BJ) single point in our DFT code, with a search for lower electronic states (112 atoms): 18 s on one H200.", "ωB97M-V single point in our DFT code, with a search for lower electronic states (112 atoms): 29 s on one H200.", "rev-vdW-DF2 single points on 4 structures in our DFT code, with a search for lower electronic states (157 atoms): 931 s on 16 vCPUs (Intel Xeon).", "RPBE single points on 4 structures in our DFT code, with a search for lower electronic states (157 atoms): 348 s on 16 vCPUs (Intel Xeon).", "HSE06-D3(BJ) single points on 4 structures in our DFT code, with a search for lower electronic states (157 atoms): 111 s on one H100.", "ωB97M-V single points on 4 structures in our DFT code, with a search for lower electronic states (157 atoms): 226 s on one H100.", "r²SCAN+rVV10 force constants by finite differences in our DFT code, 6 runs (45 to 157 atoms): 733 to 5,615 s each on 16 vCPUs (Intel Xeon, Intel Xeon 6975P-C).", "r²SCAN+rVV10 force constants by finite differences in our DFT code (23 atoms): 652 s on 8 vCPUs (Intel Xeon)."]}